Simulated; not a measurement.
{"material": "amorphous SiO₂/largely crystalline HfO₂ with an oxide layer of Pa", "family": "dipole layers between amorphous silica and largely crystalline hafnia", "design": {"dopant": "Pa", "codopant": null, "share": 50}, "added_cations_1e14_per_cm2": {"Pa": 7.26}, "method": "Learned potentials made this structure. NEP89 quenched the two films, and PET-MAD relaxed them, and then, with every mass set to 25 u, melted the middle of the stack at 5000 K, held it at 3200 K for 4.5 ps, cooled it to 1400 K in 9 ps and then to 100 K, and relaxed it. r²SCAN at 500 eV (PAW, Γ point, dipole correction) then relaxed it for up to 12 steps, towards 0.12 eV/Å. Atoms tagged 0 stayed where the potentials put them, and those tagged 2 moved as one body. The undoped stacks' and crystalline oxides' values were calculated beforehand in the DFT code, with the same PAW files. A threshold shift is the vacuum step of a blank, which is the same stack with a layer of HfO₂, less this stack's.", "check_against_measurements": "This method missed its check: for six elements, differences between mean shifts were 0.32 V off, where 0.25 was allowed and predicting no change gives 0.44. That supports a large change's direction, and not its size. The other quantities are unchecked. No measured shift was compared for Pa.", "limits": "There is no silicon channel, gate metal or fixed charge, and the layer was put at the interface by hand. The potentials have no explicit long-range electrostatics. PET-MAD's energies favour large dipoles more than r²SCAN's do, so it probably exaggerates differences between layers. The slab's free faces can set its gap. The melt's height is fixed by an assumed volume for each oxide, which the added thickness mostly repeats.", "note": "This is one small glass. Its step scatters from glass to glass by 0.6 to 1.2 V, depending on the layer, so only the mean of many is a prediction. A state's shares are as the DFT code divides it among the atoms, and another division would give other shares.", "zero_of_the_shifts": "The blank only adds HfO₂ to HfO₂, which should shift nothing, yet its vacuum step lies 0.26 ± 0.05 V from that of the stack with no layer, for an unknown cause. So the zero of these shifts is unsure by about that much, and those from the blank were mostly more negative than the measured ones.", "threshold_shift_of_all_cells_V": {"mean": -0.263, "standard_error": 0.056, "cells": 127, "mean_from_the_stack_with_no_layer": 0.001}, "r2SCAN": {"vacuum_step_hafnia_less_silica_eV": -1.086, "slab_gap_eV": 2.963, "highest_filled_state_shares": {"Si": 0.0, "O": 0.93, "Hf": 0.01, "Pa": 0.05}, "lowest_empty_state_shares": {"Si": 0.0, "O": 0.13, "Hf": 0.01, "Pa": 0.86}, "threshold_shift_V": -0.162, "largest_force_left_eV_per_angstrom": 0.429, "dopants": {"Pa": {"effective_coordination_number": 5.4, "oxygen_bond_angstrom": 2.185, "share_of_its_oxygens_on_Si": 0.26, "share_of_its_oxygens_on_Hf": 0.65}}, "Si_O_Si_bridges": 42, "oxygens_on_one_Si": 12, "O_O_bonds": 0}, "structure_from_the_learned_potentials": {"cell_angstrom": [10.5, 10.5, 30.0], "elements": "Si O O O O O O Si O Si O O Si O Si Si O O O O O O O Si O Si Si Si O Si O O Si O Si O O O Si Si O O O O O O Si Si O O O O O O Si Si O O O O O Si Si O O O O Si O Si O Si Hf O O Hf O O Hf Hf Hf O O Hf O O Hf O O O O O O Hf Hf O O Hf O O O O O O O O Hf O O Hf O O Hf Hf O O Hf O O O O O O Hf O Hf O O O Hf O O O Hf Hf Hf Hf O O O O O Hf Hf O Pa O O O Pa O Pa O O Pa O O O O Pa Pa O O O O Pa O Pa O O O O", "tags": "1110101010101110100110010101011000111110100101100001110011010011010000012111122211122211212122121112111211122212212212112221211112122121212122221111111111111111111111111111", "positions_angstrom": [[8.022, 3.361, 11.851], [2.946, 9.706, 11.229], [1.149, 3.068, 9.772], [4.388, 4.452, 6.286], [2.977, 3.313, 14.12], [7.135, 4.186, 6.219], [2.368, 1.43, 12.429], [8.097, 5.47, 6.595], [6.83, 2.492, 12.554], [2.338, 1.19, 6.031], [6.46, 1.128, 10.029], [5.652, 2.505, 7.664], [5.64, 7.655, 9.859], [6.803, 6.539, 10.173], [8.722, 5.94, 13.635], [0.326, 8.301, 8.656], [9.204, 2.362, 11.37], [5.387, 7.601, 8.264], [7.51, 8.94, 7.197], [6.376, 10.447, 12.449], [4.138, 7.51, 10.53], [2.685, 3.723, 7.999], [7.8, 0.941, 7.788], [9.808, 0.846, 11.554], [9.202, 10.196, 5.642], [6.535, 1.174, 13.492], [0.176, 9.542, 5.973], [1.205, 4.206, 10.938], [9.549, 5.746, 5.894], [2.252, 0.662, 11.053], [4.075, 1.408, 16.867], [5.148, 8.707, 6.002], [6.307, 1.23, 8.436], [0.181, 9.492, 7.588], [2.666, 8.258, 10.596], [6.741, 9.166, 15.386], [9.947, 7.944, 9.996], [6.356, 9.025, 10.304], [7.296, 5.208, 9.354], [5.132, 10.328, 6.258], [7.367, 6.641, 14.179], [1.743, 5.409, 6.058], [5.978, 4.854, 8.5], [0.638, 0.495, 10.651], [0.517, 6.892, 7.866], [3.071, 1.451, 9.847], [1.909, 8.26, 15.491], [0.481, 6.482, 6.292], [0.49, 7.967, 5.506], [2.345, 2.781, 5.573], [3.814, 0.568, 5.713], [8.588, 10.364, 11.07], [1.879, 8.504, 9.207], [8.447, 4.479, 12.959], [2.765, 4.144, 6.428], [6.256, 7.944, 6.934], [7.592, 4.107, 10.479], [9.603, 6.866, 12.544], [8.501, 5.274, 8.17], [5.236, 1.139, 14.474], [6.557, 0.323, 5.596], [7.849, 10.387, 6.526], [6.966, 10.355, 10.952], [2.681, 4.849, 11.235], [1.267, 0.123, 5.401], [10.278, 0.767, 13.097], [5.297, 0.058, 7.884], [2.272, 2.344, 8.744], [1.971, 1.234, 7.614], [5.749, 4.013, 7.11], [7.004, 6.656, 6.315], [0.011, 6.921, 11.176], [9.966, 2.307, 24.164], [8.712, 8.08, 17.086], [7.126, 4.185, 20.919], [0.555, 5.729, 20.427], [1.524, 0.499, 21.007], [3.568, 4.056, 24.59], [2.125, 7.554, 23.068], [4.716, 5.804, 24.156], [3.252, 4.102, 18.548], [3.132, 9.211, 16.049], [7.094, 5.993, 18.994], [9.964, 5.806, 24.172], [5.966, 5.805, 22.572], [6.008, 0.554, 24.538], [0.836, 2.382, 20.516], [7.049, 9.261, 18.888], [8.816, 7.557, 24.599], [10.115, 1.455, 19.208], [8.819, 0.563, 24.598], [9.89, 7.408, 20.659], [8.817, 4.055, 24.594], [4.715, 9.301, 24.162], [0.662, 9.182, 20.473], [0.715, 9.299, 22.587], [6.864, 0.8, 17.144], [8.431, 7.675, 19.241], [1.772, 5.554, 18.766], [0.759, 4.058, 24.537], [4.792, 0.703, 20.454], [1.905, 7.495, 20.82], [1.919, 4.122, 20.977], [3.243, 9.303, 22.774], [4.61, 7.706, 20.547], [7.411, 2.443, 18.992], [8.221, 0.496, 18.85], [8.495, 2.307, 22.775], [0.759, 0.556, 24.537], [7.381, 7.556, 23.065], [9.496, 9.487, 19.401], [3.568, 7.554, 24.589], [9.966, 9.305, 24.174], [5.707, 5.909, 20.431], [8.494, 9.308, 22.788], [3.24, 5.804, 22.773], [4.339, 2.785, 15.431], [0.722, 2.305, 22.581], [4.512, 9.375, 18.548], [7.346, 0.554, 20.843], [0.714, 5.809, 22.585], [3.246, 2.303, 22.78], [6.009, 4.061, 24.537], [5.943, 2.283, 20.496], [3.568, 0.552, 24.593], [5.696, 9.421, 20.403], [9.903, 4.004, 20.384], [2.167, 2.347, 18.996], [4.442, 4.244, 16.882], [7.382, 0.557, 23.07], [7.59, 4.483, 17.014], [8.493, 5.807, 22.784], [6.008, 7.551, 24.533], [1.106, 2.203, 13.75], [7.379, 4.057, 23.065], [8.32, 4.292, 19.071], [4.714, 2.304, 24.169], [6.273, 3.471, 15.113], [5.968, 2.311, 22.586], [4.283, 5.94, 18.882], [0.758, 7.556, 24.546], [5.969, 9.3, 22.58], [2.13, 4.054, 23.064], [2.131, 0.553, 23.066], [9.678, 5.936, 18.606], [8.102, 2.609, 16.01], [1.746, 9.194, 18.78], [0.15, 5.42, 10.573], [9.482, 5.774, 15.075], [5.098, 10.091, 16.534], [9.363, 0.576, 16.874], [3.145, 7.695, 18.657], [1.397, 5.152, 14.915], [1.665, 1.262, 15.497], [2.701, 5.475, 13.346], [2.399, 7.484, 14.16], [4.706, 3.779, 19.985], [7.135, 7.58, 20.935], [1.566, 7.41, 11.519], [8.777, 9.309, 15.517], [6.018, 5.756, 15.825], [5.176, 7.294, 16.677], [0.809, 3.797, 12.484], [1.722, 7.174, 16.741], [10.029, 2.814, 15.187], [0.334, 5.308, 16.67], [7.855, 0.98, 14.464], [0.85, 1.707, 17.254], [0.405, 8.949, 15.331], [4.618, 5.539, 14.212], [9.728, 3.42, 17.619], [1.826, 3.672, 16.936]]}, "structure_after_r2SCAN": {"cell_angstrom": [10.5, 10.5, 30.0], "elements": "Si O O O O O O Si O Si O O Si O Si Si O O O O O O O Si O Si Si Si O Si O O Si O Si O O O Si Si O O O O O O Si Si O O O O O O Si Si O O O O O Si Si O O O O Si O Si O Si Hf O O Hf O O Hf Hf Hf O O Hf O O Hf O O O O O O Hf Hf O O Hf O O O O O O O O Hf O O Hf O O Hf Hf O O Hf O O O O O O Hf O Hf O O O Hf O O O Hf Hf Hf Hf O O O O O Hf Hf O Pa O O O Pa O Pa O O Pa O O O O Pa Pa O O O O Pa O Pa O O O O", "tags": "1110101010101110100110010101011000111110100101100001110011010011010000012111122211122211212122121112111211122212212212112221211112122121212122221111111111111111111111111111", "positions_angstrom": [[8.063, 3.442, 11.792], [3.041, 9.689, 11.101], [1.115, 3.072, 9.688], [4.388, 4.452, 6.286], [3.126, 3.708, 13.76], [7.135, 4.186, 6.219], [2.602, 1.288, 12.43], [8.097, 5.47, 6.595], [6.608, 2.864, 12.25], [2.338, 1.19, 6.031], [6.53, 1.117, 10.01], [5.652, 2.505, 7.664], [5.652, 7.679, 9.86], [6.801, 6.56, 10.163], [8.816, 5.959, 13.616], [0.326, 8.301, 8.656], [9.078, 2.25, 11.415], [5.387, 7.601, 8.264], [7.51, 8.94, 7.197], [6.439, 10.702, 12.431], [4.15, 7.449, 10.54], [2.685, 3.723, 7.999], [7.8, 0.941, 7.788], [9.835, 0.816, 11.628], [9.202, 10.196, 5.642], [6.532, 1.59, 13.253], [0.176, 9.542, 5.973], [1.21, 4.226, 10.842], [9.549, 5.746, 5.894], [2.336, 0.638, 11.018], [4.648, 1.822, 16.708], [5.148, 8.707, 6.002], [6.307, 1.23, 8.436], [0.181, 9.492, 7.588], [2.687, 8.238, 10.551], [7.659, 9.709, 15.18], [9.968, 7.978, 10.004], [6.334, 9.041, 10.39], [7.312, 5.25, 9.326], [5.132, 10.328, 6.258], [7.438, 6.573, 14.191], [1.743, 5.409, 6.058], [5.978, 4.854, 8.5], [0.694, 0.53, 10.728], [0.517, 6.892, 7.866], [3.106, 1.492, 9.838], [2.718, 8.676, 15.043], [0.481, 6.482, 6.292], [0.49, 7.967, 5.506], [2.345, 2.781, 5.573], [3.814, 0.568, 5.713], [8.654, 10.267, 11.135], [1.897, 8.468, 9.171], [8.571, 4.44, 13.0], [2.765, 4.144, 6.428], [6.256, 7.944, 6.934], [7.832, 4.241, 10.428], [9.597, 6.896, 12.487], [8.501, 5.274, 8.17], [5.297, 1.589, 14.283], [6.557, 0.323, 5.596], [7.849, 10.387, 6.526], [7.026, 10.375, 10.969], [2.671, 4.888, 11.157], [1.267, 0.123, 5.401], [10.358, 0.716, 13.172], [5.297, 0.058, 7.884], [2.272, 2.344, 8.744], [1.971, 1.234, 7.614], [5.749, 4.013, 7.11], [7.004, 6.656, 6.315], [0.041, 6.933, 11.152], [10.558, 2.918, 23.79], [9.657, 8.473, 16.744], [7.731, 4.842, 20.533], [1.092, 6.348, 20.077], [2.092, 1.101, 20.623], [4.161, 4.667, 24.217], [2.718, 8.166, 22.695], [5.309, 6.415, 23.783], [3.723, 4.689, 18.551], [3.784, 9.749, 15.631], [7.65, 6.625, 18.552], [10.557, 6.418, 23.799], [6.558, 6.416, 22.198], [6.6, 1.165, 24.164], [1.344, 2.965, 20.172], [7.604, 9.828, 18.439], [9.409, 8.169, 24.225], [10.584, 2.088, 18.888], [9.412, 1.174, 24.225], [10.467, 8.026, 20.298], [9.41, 4.666, 24.22], [5.307, 9.913, 23.789], [1.238, 9.786, 20.097], [1.308, 9.911, 22.213], [7.377, 1.476, 16.792], [9.058, 8.271, 18.82], [2.328, 6.226, 18.426], [1.352, 4.669, 24.163], [5.372, 1.311, 20.06], [2.497, 8.1, 20.45], [2.537, 4.717, 20.553], [3.836, 9.914, 22.401], [5.177, 8.282, 20.161], [7.994, 3.003, 18.731], [8.755, 1.071, 18.487], [9.088, 2.919, 22.401], [1.352, 1.168, 24.163], [7.974, 8.168, 22.692], [10.027, 10.102, 19.115], [4.16, 8.166, 24.216], [10.559, 9.917, 23.8], [6.32, 6.535, 20.069], [9.087, 9.92, 22.414], [3.832, 6.416, 22.4], [4.486, 3.286, 15.277], [1.315, 2.917, 22.208], [5.037, 9.95, 18.234], [7.882, 1.097, 20.493], [1.306, 6.42, 22.212], [3.839, 2.915, 22.407], [6.601, 4.672, 24.164], [6.512, 2.873, 20.151], [4.161, 1.164, 24.22], [6.286, 10.012, 20.028], [10.482, 4.601, 20.07], [2.605, 2.973, 18.601], [4.883, 4.483, 16.92], [7.975, 1.169, 22.697], [7.897, 4.862, 16.821], [9.086, 6.419, 22.41], [6.6, 8.162, 24.159], [1.462, 2.373, 13.588], [7.972, 4.669, 22.692], [8.875, 4.876, 18.739], [5.307, 2.916, 23.796], [6.489, 3.813, 15.026], [6.561, 2.922, 22.213], [4.938, 6.484, 18.456], [1.351, 8.168, 24.173], [6.561, 9.912, 22.206], [2.723, 4.666, 22.691], [2.724, 1.165, 22.692], [10.236, 6.483, 18.334], [8.387, 3.115, 15.598], [2.241, 9.682, 18.368], [0.176, 5.467, 10.503], [9.698, 5.753, 14.974], [5.675, 10.637, 16.268], [9.882, 0.987, 16.597], [3.718, 8.257, 18.315], [1.601, 5.949, 14.321], [2.34, 1.757, 15.385], [3.233, 5.831, 13.089], [3.306, 7.891, 13.742], [5.258, 4.445, 19.865], [7.718, 8.19, 20.542], [1.593, 7.439, 11.53], [9.625, 9.782, 15.14], [6.247, 6.139, 16.064], [5.613, 7.979, 16.431], [0.707, 3.602, 12.248], [2.504, 7.606, 16.301], [10.499, 2.946, 14.985], [0.888, 5.973, 16.329], [7.945, 1.688, 14.078], [1.191, 2.413, 16.913], [1.184, 9.242, 14.806], [4.709, 5.57, 14.56], [10.283, 4.114, 17.234], [2.27, 4.353, 16.459]]}, "run_times": ["melt and quench of 2 cells with the learned potential PET-MAD, 64 runs (172 atoms): 2,159 to 5,336 s each on 4 vCPUs (AMD EPYC, Intel Xeon).", "r²SCAN relaxation, 128 runs (172 atoms): 265 to 5,356 s each on 16 vCPUs (AMD EPYC, Intel Xeon).", "HSE06 single point, 4 runs (172 atoms): 489 to 1,378 s each on 16 vCPUs (AMD EPYC, Intel Xeon)."]}